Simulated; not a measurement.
{"formula": "Cd2Sb2O7", "space_group": "Imma", "property": "elastic stiffness", "method": {"name": "r²SCAN, from the stresses under strains of about 1% with the atoms relaxed, at 0 K", "program": "dft", "known_error": "In our tests of r²SCAN on semiconductors and insulators without moments, the bulk modulus was typically 6% from the measured one (167 crystals), and the shear modulus 4%, mostly too high (57)."}, "notes": ["The constants are the independent ones, in Voigt's notation, with x along a and y in the plane of a and b.", "The first three moduli are a polycrystal's, as Hill's means of Reuss's and Voigt's bounds, and they give the sound speeds and the Debye temperature. The hydrostatic bulk modulus is a single crystal's, in the limit of zero pressure. The minimum conductivity is Cahill's estimate of what vibrations alone would carry in the same solid fully disordered, at high temperature, and isn't the crystal's.", "An elastically stable crystal can still have unstable vibrations.", "The values leave out spin–orbit coupling.", "The remaining notes are on the crystal's structure and ground state.", "A real form can lie above another if it is made at high pressure or temperature. DFT can also misrank two forms, as r²SCAN puts rutile above anatase, and hcp Co above bcc.", "The gap of an oxide of Zn, Cd, In or tetravalent Sn in r²SCAN is often half the real one."], "structure": {"cell": {"a": 7.244, "b": 10.228, "c": 7.388}, "sites": [["Cd", "4a", 0, 0, 0], ["Cd", "4c", 0.25, 0.25, 0.25], ["Sb", "4b", 0, 0, 0.5], ["Sb", "4d", 0.25, 0.25, 0.75], ["O", "4e", 0, 0.25, 0.8468], ["O", "8h", 0, 0.0968, 0.2633], ["O", "16j", 0.2065, 0.1177, 0.5634]], "relaxed_in": "r²SCAN", "starting_structure": "a calculated one from the Materials Project"}, "values": {"bulk_modulus_GPa": 172, "shear_modulus_GPa": 86.8, "young_modulus_GPa": 223, "poisson_ratio": 0.28, "elastically_stable": true, "elastic_constants_GPa": {"C11": 324, "C12": 123, "C13": 109, "C22": 293, "C23": 117, "C33": 246, "C44": 91.0, "C55": 83.7, "C66": 90.0}, "density_g_per_cm3": 7.04, "hydrostatic_bulk_modulus_GPa": 171, "bulk_modulus_bounds_GPa": [171, 174], "shear_modulus_bounds_GPa": [86.4, 87.2], "universal_anisotropy_index": 0.06, "bulk_over_shear_modulus": 1.98, "young_moduli_along_x_y_z_GPa": [254, 219, 186], "linear_compressibilities_along_x_y_z_per_TPa": [1.57, 1.74, 2.55], "longitudinal_sound_speed_km_per_s": 6.4, "transverse_sound_speed_km_per_s": 3.51, "mean_sound_speed_km_per_s": 3.91, "debye_temperature_K": 503, "minimum_lattice_thermal_conductivity_W_per_m_K": 1.4}, "ground_state": {"method": "r²SCAN", "program": "dft", "energy_above_hull_meV_per_atom": 12, "magnetic_order": "none"}, "notes_on_the_results": {"notes": ["The remaining notes are on the crystal's structure and ground state.", "The crystal lies 12 meV per atom above another structure of this formula, one from the Materials Project in space group Fd-3m."]}, "run_times": {"this_property": ["r²SCAN relaxation in a fixed cell for the elastic constants, 6 runs (22 atoms, 4×4×4 k-mesh): from 14 s to 24 s (both of those: 3 steps) on 16 vCPUs (Intel Xeon), summing to 1.8 min."]}}